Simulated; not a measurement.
{"formula": "ScCu4Zn4", "space_group": "I4/mmm", "property": "Bader charges", "method": {"name": "r²SCAN, with Bader's analysis of the density", "program": "our DFT code", "known_error": "In our tests on over 100 crystals, our DFT code's and VASP's mean charges of an element differed by 0.01 e in the median, and by about 0.3 e at most, in perchlorates, where our DFT code's match a calculation with all the electrons."}, "notes": ["A Bader charge is not an oxidation state: in a salt it's usually smaller, and in an alloy it also counts how the atoms share the space.", "Our own script averages the atoms' charges, and gives any maximum of the density on a bond between two like atoms of a non-metal or metalloid to those atoms.", "Electrons between the atoms, as in an electride, count as an atom's unless the density has a maximum there."], "values": {"mean_charges_e": {"Sc": 1.53, "Cu": -0.41, "Zn": 0.02}, "mean_basin_volumes_Å3": {"Sc": 10.2, "Cu": 14.4, "Zn": 13.8}}, "structure": {"cell": {"a": 8.469, "c": 3.432}, "sites": [["Sc", "2a", 0, 0, 0], ["Cu", "8h", 0.3257, 0.3257, 0], ["Zn", "8i", 0.33, 0, 0]], "relaxed_in": "r²SCAN", "starting_structure": "a calculated one from the Alexandria database"}, "ground_state": {"method": "r²SCAN", "program": "our DFT code", "energy_above_hull_meV_per_atom": 110, "magnetic_order": "none"}, "run_times": {"this_property": ["Our DFT code, r²SCAN single point with Bader charges (9 atoms, 1,029 k-points): 51 s on 4 vCPUs (Intel Xeon)."]}}